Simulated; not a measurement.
{"subject": "Segregation of Sn to the coincidence interface of Cu(111) with two sheets of 2H-MoS2", "series": ["Guests at the coincidence interface of Cu(111) with two sheets of 2H-MoS2, in which the guest changes", "Sn at the interfaces of Cu (fcc), in which the other material or the faces that meet changes"], "method": "Plane-wave PAW r²SCAN+rVV10, at a cutoff of 450 eV, with no spin–orbit coupling, zero-point energy or entropy. The periodic cell has 186 sites and one guest for every 1.04 nm² of the interface, 11.0 Å from its images. Its size is fixed, and its second interface, whose atoms are held, is 12.5 Å away across the Cu. The learned potential PET-MAD proposed forms at the interface from 29 starts. r²SCAN+rVV10 relaxed 9 of those forms, mostly the likeliest to be lowest. The perfect crystal, in a cell of 108 sites, was searched likewise. The starts had the guest both on sites and in holes, and an atom that it replaces goes to the perfect crystal. A guest beside a vacancy wasn't tried, and a large one may lie lower there. Nor was it tried on the sites of the MoS2 or inside that, where it may lie lower. Relaxations ran to 0.015 eV/Å, looser than the program's default, on 4 k-points with a Gaussian smearing of 0.25 eV. Each energy is a single point on 24 k-points, at a smearing of 0.15 eV, with a search for lower electronic states, extrapolated to no smearing. In those the program solves a few k-points and interpolates to the rest, which isn't its default, and the search's trials take a coarser mesh. The other cells' meshes are about as dense. The other methods are such single points on r²SCAN+rVV10's lowest structures, scaled to their own volume of Cu: rev-vdW-DF2 (360 eV, lengths × 1.0138) and RPBE+D4 (360 eV, lengths × 0.998). Neighbours are an element's atoms up to 1.25 times as far as its nearest. A segregation energy is a form's energy less that of the guest's lowest form in the perfect crystal, so a negative one means that the interface binds it. Whether the guest would dissolve or precipitate isn't tested.", "known_errors": "In our tests on 6 cases at interfaces, twice the area moved the lowest segregation energy by 0.04 eV on average (8% of the mean size, and at most 0.11 eV), and the change in the work of separation by 0.07 eV on average (8% of the mean size, and at most 0.18 eV). Harder searches on other potentials found a form over 0.05 eV lower, in the bulk or at the interface, in none of 20 random cases, and on the faces in 4 of 20. None of those tests had a compound wire or SiO2. ", "lab_check": "Too few measurements could be compared to pass or fail our segregation energies at interfaces. Against the only one, a loosely measured enthalpy at Al's interface with Al₂O₃, r²SCAN bound the guest too weakly, by 57% of the measured size.", "clean_interface": {"method": "r²SCAN+rVV10", "surface_cells_of_wire_and_partner": [19, 12], "angle_between_their_shortest_lattice_vectors_deg": 6.6, "wire_strain_percent": 0, "partner_principal_strains_percent": [-0.2, -0.2], "wire_thickness_A": 12.5, "partner_thickness_A": 11.7, "wire_atoms_in_a_full_layer": 19, "wire_atoms_added_at_the_interface": 0, "wires_outer_layers": [{"atoms": 19, "spacing_from_the_partners_first_layer_A": 2.32}], "pairs_across_the_interface": {"Cu-Mo": {"shortest_A": 3.98}, "Cu-S": {"shortest_A": 2.3, "within_2.84_A": {"pairs_per_nm2": 17.3, "mean_A": 2.55}}}, "work_of_separation_J_m2": 1.04, "work_of_parting_one_layer_within_the_wire_J_m2": 3.53, "found_by": "learned potentials' searches over translations and the number of the wire's atoms, with the lowest forms relaxed in r²SCAN+rVV10. The orientation and termination were chosen, and the interface was kept sharp."}, "in_the_perfect_crystal": [{"form": "in place of Cu", "r²SCAN+rVV10": {"site_without_the_guest": {"neighbours": "12 Cu at a mean 2.52 Å", "Voronoi_volume_A3": 11.3}, "guest_to_neighbours_A": {"Cu": [2.6, 2.6, 2.6, 2.6, 2.6, 2.6, 2.6, 2.6, 2.6, 2.6, 2.6, 2.6]}, "guest_Voronoi_volume_A3": 12.5, "largest_move_of_the_host_A": 0.09, "guest_Bader_charge_e": 0.37, "guest_Hirshfeld_moment_muB": 0.0}, "rev-vdW-DF2": {"guest_Hirshfeld_moment_muB": 0.0}, "RPBE+D4": {"guest_Hirshfeld_moment_muB": 0.0}}], "at_the_interface": [{"form": "in place of Cu, 1.1 Å from the plane", "such_places_per_nm2": 2.88, "r²SCAN+rVV10": {"site_without_the_guest": {"neighbours": "1 S at a mean 2.30 Å and 9 Cu at a mean 2.55 Å", "Voronoi_volume_A3": 12.4}, "guest_to_neighbours_A": {"S": [2.6], "Cu": [2.61, 2.62, 2.62, 2.62, 2.62, 2.62, 2.62, 2.63, 2.63]}, "guest_Voronoi_volume_A3": 14.1, "largest_move_of_the_host_A": 0.24, "guest_Bader_charge_e": 0.41, "guest_Hirshfeld_moment_muB": 0.0, "segregation_energy_eV": 0.05}, "rev-vdW-DF2": {"guest_Hirshfeld_moment_muB": 0.0}, "RPBE+D4": {"guest_Hirshfeld_moment_muB": 0.0}}, {"form": "in place of Cu, 3.1 Å from the plane", "such_places_per_nm2": 2.88, "r²SCAN+rVV10": {"site_without_the_guest": {"neighbours": "12 Cu at a mean 2.52 Å", "Voronoi_volume_A3": 11.4}, "guest_to_neighbours_A": {"Cu": [2.59, 2.59, 2.6, 2.6, 2.6, 2.6, 2.61, 2.62, 2.63, 2.64, 2.65, 2.65]}, "guest_Voronoi_volume_A3": 12.6, "largest_move_of_the_host_A": 0.15, "guest_Bader_charge_e": 0.38, "guest_Hirshfeld_moment_muB": 0.0, "segregation_energy_eV": 0.09}}, {"form": "in place of Cu, 1.1 Å from the plane", "such_places_per_nm2": 2.88, "r²SCAN+rVV10": {"site_without_the_guest": {"neighbours": "1 S at a mean 2.38 Å and 9 Cu at a mean 2.53 Å", "Voronoi_volume_A3": 12.5}, "guest_to_neighbours_A": {"Cu": [2.58, 2.59, 2.6, 2.61, 2.61, 2.62, 2.62, 2.62, 2.63], "S": [2.67]}, "guest_Voronoi_volume_A3": 14.1, "largest_move_of_the_host_A": 0.23, "guest_Bader_charge_e": 0.41, "guest_Hirshfeld_moment_muB": 0.0, "segregation_energy_eV": 0.1}}, {"form": "in place of Cu, 1.1 Å from the plane", "such_places_per_nm2": 2.88, "r²SCAN+rVV10": {"site_without_the_guest": {"neighbours": "9 Cu at a mean 2.51 Å and 1 S at a mean 2.49 Å", "Voronoi_volume_A3": 12.5}, "guest_to_neighbours_A": {"Cu": [2.58, 2.58, 2.58, 2.6, 2.6, 2.61, 2.62, 2.62, 2.63], "S": [2.74, 3.28]}, "guest_Voronoi_volume_A3": 14.1, "largest_move_of_the_host_A": 0.22, "guest_Bader_charge_e": 0.41, "guest_Hirshfeld_moment_muB": 0.0, "segregation_energy_eV": 0.12}}, {"form": "in place of Cu, 1.2 Å from the plane", "such_places_per_nm2": 2.88, "r²SCAN+rVV10": {"site_without_the_guest": {"neighbours": "9 Cu at a mean 2.49 Å and 3 S at a mean 3.01 Å", "Voronoi_volume_A3": 12.6}, "guest_to_neighbours_A": {"Cu": [2.57, 2.58, 2.6, 2.6, 2.6, 2.6, 2.6, 2.61, 2.62], "S": [2.9, 3.08, 3.29]}, "guest_Voronoi_volume_A3": 14.1, "largest_move_of_the_host_A": 0.16, "guest_Bader_charge_e": 0.39, "guest_Hirshfeld_moment_muB": 0.0, "segregation_energy_eV": 0.13}}, {"form": "in place of Cu, 1.1 Å from the plane", "such_places_per_nm2": 2.88, "r²SCAN+rVV10": {"site_without_the_guest": {"neighbours": "9 Cu at a mean 2.51 Å and 1 S at a mean 2.50 Å", "Voronoi_volume_A3": 12.5}, "guest_to_neighbours_A": {"Cu": [2.57, 2.59, 2.59, 2.6, 2.6, 2.6, 2.6, 2.63, 2.63], "S": [2.74, 3.35]}, "guest_Voronoi_volume_A3": 14.1, "largest_move_of_the_host_A": 0.22, "guest_Bader_charge_e": 0.41, "guest_Hirshfeld_moment_muB": 0.0, "segregation_energy_eV": 0.14}}, {"form": "in place of Cu, 1.3 Å from the plane (the roomiest site)", "such_places_per_nm2": 0.96, "r²SCAN+rVV10": {"site_without_the_guest": {"neighbours": "9 Cu at a mean 2.48 Å and 3 S at a mean 3.04 Å", "Voronoi_volume_A3": 12.6}, "guest_to_neighbours_A": {"Cu": [2.57, 2.58, 2.58, 2.58, 2.58, 2.58, 2.6, 2.6, 2.6], "S": [3.12, 3.13, 3.14]}, "guest_Voronoi_volume_A3": 14.2, "largest_move_of_the_host_A": 0.14, "guest_Bader_charge_e": 0.39, "guest_Hirshfeld_moment_muB": 0.0, "segregation_energy_eV": 0.18}}, {"form": "in place of Cu, 3.3 Å from the plane (the tightest site)", "such_places_per_nm2": 2.88, "r²SCAN+rVV10": {"site_without_the_guest": {"neighbours": "12 Cu at a mean 2.50 Å", "Voronoi_volume_A3": 11.1}, "guest_to_neighbours_A": {"Cu": [2.58, 2.59, 2.59, 2.59, 2.6, 2.6, 2.6, 2.6, 2.6, 2.61, 2.61, 2.62]}, "guest_Voronoi_volume_A3": 12.4, "largest_move_of_the_host_A": 0.18, "guest_Bader_charge_e": 0.41, "guest_Hirshfeld_moment_muB": 0.0, "segregation_energy_eV": 0.33}}], "lowest_form": {"segregation_energy_eV": {"r²SCAN+rVV10": 0.05, "rev-vdW-DF2": -0.04, "RPBE+D4": 0.01}, "agreement": "In r²SCAN+rVV10, rev-vdW-DF2 and RPBE+D4 the value is within 0.05 eV of zero."}, "cohesion": {"method": "The cell is parted between its two materials by 13 Å of vacuum, with a dipole correction, and relaxed. The change in the work of separation is the guest's energy on the faces less that in its lowest form at the interface (Rice and Wang's measure), so a positive one strengthens it and a negative one embrittles it. This is ideal brittle parting, with no plasticity, and it matters only as far as the guest gathers there. r²SCAN+rVV10 relaxed 7 of the potential's forms on the faces. The two materials stay joined at the cell's second interface.", "lab_check": "This sort missed its lab check, of the sign of a guest's effect on adhesion. With the guest in the lowest form that counted on either face, r²SCAN (in some cases r²SCAN+rVV10) had the right sign in 12 of 13 cases where it lowers a measured adhesion, and in 6 of 11 where it raises one (3 of 11 before we found values on oxides' faces unsound, and stopped counting them). With the guest kept on the wire's face those were 9 of 13 and 9 of 11. Most of the measurements are loose, and a bare face can be far more reactive than a real one.", "with_the_guest_on_the_face_of_the_wire": {"form": "in place of Cu, 0.6 Å beyond the outermost plane of the face of Cu", "r²SCAN+rVV10": {"site_without_the_guest": {"neighbours": "9 Cu at a mean 2.51 Å"}, "guest_off_that_site_A": 0.58, "guest_to_neighbours_A": {"Cu": [2.63, 2.63, 2.63, 2.63, 2.63, 2.63, 2.98, 2.98, 2.99]}, "largest_move_of_the_host_A": 0.06, "guest_Bader_charge_e": 0.23, "guest_Hirshfeld_moment_muB": 0.0, "change_in_work_function_eV": -0.1, "segregation_energy_eV": -1.55}, "rev-vdW-DF2": {"guest_Hirshfeld_moment_muB": 0.0}, "RPBE+D4": {"guest_Hirshfeld_moment_muB": 0.0}, "change_in_work_of_separation_eV_per_guest": {"r²SCAN+rVV10": -1.61, "rev-vdW-DF2": -1.31, "RPBE+D4": -1.56}, "at_this_coverage": {"r²SCAN+rVV10": {"J_m2": -0.25, "percent_of_the_clean_work": -23.8}}, "agreement": "The methods agree on the sign. In r²SCAN+rVV10, rev-vdW-DF2 and RPBE+D4 it lowers the work of separation of the interface. They span 0.30 eV, or 19% of the largest."}, "with_the_guest_on_the_face_of_the_other_material": {"form": "added, 2.5 Å beyond the outermost plane of the face of MoS2", "r²SCAN+rVV10": {"guest_to_neighbours_A": {"S": [2.53]}, "largest_move_of_the_host_A": 0.03, "guest_Bader_charge_e": 0.36, "guest_Hirshfeld_moment_muB": 1.28, "change_in_work_function_eV": -0.39, "segregation_energy_eV": 1.85}, "rev-vdW-DF2": {"guest_Hirshfeld_moment_muB": 1.23}, "RPBE+D4": {"guest_Hirshfeld_moment_muB": 1.26}, "change_in_work_of_separation_eV_per_guest": {"r²SCAN+rVV10": 1.79, "rev-vdW-DF2": 1.74, "RPBE+D4": 1.5}, "at_this_coverage": {"r²SCAN+rVV10": {"J_m2": 0.28, "percent_of_the_clean_work": 26.4}}, "agreement": "The methods agree on the sign. In r²SCAN+rVV10, rev-vdW-DF2 and RPBE+D4 it raises the work of this parting, which isn't the easiest. They span 0.29 eV, or 16% of the largest."}}, "structure": {"about": "The lowest form at the interface, relaxed in r²SCAN+rVV10, in Å, from the guest outwards. The interface is normal to z.", "cell": [[-10.069, 4.36, 0.0], [1.259, -10.901, 0.0], [0.0, 0.0, 24.256]], "atoms": "Sn 0.00 0.00 0.00; S 0.15 -0.28 2.58; Cu 1.28 0.78 -2.13; Cu 2.62 0.04 0.04; Cu 1.31 -2.26 0.00; Cu -0.01 -1.50 -2.15; Cu -1.33 0.75 -2.13; Cu -1.38 2.23 0.08; Cu -2.62 -0.06 0.04; Cu 1.28 2.29 0.08; Cu -1.27 -2.30 -0.01; Cu -0.05 2.91 -2.01; Cu 2.49 -1.42 -2.07; Cu -2.53 -1.46 -2.09; S -1.69 2.24 2.40; S 1.40 2.57 2.39; S -2.96 -0.63 2.36; S 3.26 0.06 2.35; S -1.10 -3.16 2.32; S 2.02 -2.81 2.32; Mo -0.05 1.54 4.03; Cu 3.77 -2.18 -0.08; Cu 2.50 2.93 -2.04; Cu 3.76 0.77 -2.09; Cu 1.23 -3.65 -2.10; Cu 1.23 -0.70 -4.15; Cu -3.79 -2.20 -0.10; Cu -2.57 2.91 -2.04; Cu -3.81 0.73 -2.06; Cu -0.04 -4.39 -0.11; Cu -0.03 1.48 -4.14; Cu -0.08 4.40 0.02; Cu -1.28 -0.71 -4.16; Cu 3.80 2.25 -0.02; Cu -1.28 -3.64 -2.14; Cu -3.87 2.16 -0.01; Mo -1.34 -1.40 3.99; Mo 1.86 -1.04 4.00; Cu 2.49 -4.37 -0.09; Cu 2.50 1.49 -4.15; Cu -0.02 -2.91 -4.17; Cu -2.56 1.48 -4.15; Cu -2.62 4.38 -0.03; Mo -3.20 1.17 3.94; Mo 3.09 1.88 3.94; Mo 0.58 -3.93 3.90; S 0.16 -0.32 5.57; Cu 2.48 -2.88 -4.12; Cu 3.74 -0.69 -4.13; Cu 3.74 -3.63 -2.09; Cu 1.22 3.63 -4.11; Cu -1.31 5.06 -2.09; Cu -1.29 3.62 -4.12; S -0.45 5.12 2.32; Cu -3.79 -0.71 -4.12; Cu -2.53 -2.88 -4.16; S -4.85 1.89 2.30; Mo -1.93 4.06 3.93; Mo 1.22 4.42 3.92; Mo -4.45 -1.75 3.89; Cu -5.07 2.92 -2.10; Cu -0.03 0.03 -6.23; S -1.76 2.28 5.53; S 1.45 2.64 5.53; S -3.03 -0.66 5.50; S -3.59 4.77 2.30; S 3.34 0.07 5.50; Mo 3.72 -3.57 3.88; S -1.11 -3.25 5.48; S 2.06 -2.89 5.48; Cu 4.98 -4.37 -0.07; Cu 2.47 -5.83 -2.06; Cu 1.23 -2.15 -6.19; Cu 1.23 -5.10 -4.12; Cu 2.48 0.04 -6.20; Cu -5.04 4.39 -0.11; Cu -1.27 -2.15 -6.21; Cu -2.53 0.03 -6.20; Cu -3.81 3.64 -4.15; Cu -3.80 5.09 -2.15; Cu 1.22 2.20 -6.23; Cu -1.28 2.19 -6.23; S 3.94 -5.41 2.29; Cu 5.00 -2.89 -4.11; Mo -5.09 3.70 3.89; Cu 3.76 -6.48 -0.02; Cu 3.74 -2.15 -6.15; Cu 3.74 -5.08 -4.11; S -0.46 5.16 5.47; Cu -3.80 6.53 -0.16; Cu -0.04 4.36 -6.19; Cu -3.80 -2.15 -6.18; S -4.90 1.89 5.45; Cu -0.02 -4.36 -6.20; Cu 3.74 2.22 -6.21; Cu -2.54 5.81 -4.17; Cu -3.81 2.19 -6.19; Cu 2.48 -4.35 -6.15; Cu 5.01 -5.80 -2.09; Cu -2.55 4.36 -6.20; S -3.63 4.80 5.45; Cu 0.00 -1.41 -8.28; Cu 1.23 0.77 -8.32; Cu -1.28 0.75 -8.32; Mo -3.82 6.61 3.88; S -0.03 1.49 8.47; S 3.95 -5.37 5.45; Cu 2.50 -1.41 -8.22; Cu -2.53 -1.42 -8.24; S -1.31 -1.44 8.52; Cu -5.06 5.84 -4.17; S 1.87 -1.07 8.52; Cu -0.04 2.93 -8.31; Cu 1.24 -3.60 -8.20; Cu 5.01 -4.34 -6.15; Cu -1.27 -3.60 -8.22; Cu 3.74 0.77 -8.24; Cu -3.80 0.74 -8.22; Cu -5.06 7.28 -2.14; Cu 2.46 2.96 -8.27; Cu -5.07 4.39 -6.19; Cu -2.55 2.91 -8.27; S -3.20 1.12 8.52; S 3.14 1.84 8.52; S 0.59 -3.95 8.55; S -5.53 7.32 2.30; S -1.93 4.06 8.52; Cu 3.74 -3.60 -8.15; S 1.23 4.42 8.52; Cu 5.00 -7.24 -4.14; Cu 3.73 -6.52 -6.17; Cu -1.30 5.10 -8.24; Cu -3.80 6.56 -6.20; S -4.45 -1.79 8.55; S 3.74 -3.60 8.56; Mo 0.17 -0.33 10.04; Cu -5.07 2.93 -8.20; Cu 2.47 -5.78 -8.22; Cu -3.81 5.10 -8.22; Mo -1.70 2.22 10.04; Cu 1.30 -0.71 -10.34; Cu -1.27 -0.76 -10.34; Mo 1.44 2.57 10.04; Cu -0.03 1.49 -10.38; Mo -2.97 -0.69 10.08; S -5.05 3.66 8.55; Mo 3.32 0.03 10.08; Cu 0.01 -2.89 -10.25; S -5.49 7.34 5.45; Mo -1.09 -3.23 10.11; Mo 2.06 -2.87 10.11; Cu 2.53 1.54 -10.34; Cu -2.60 1.43 -10.34; Cu 2.52 -2.87 -10.19; Cu -2.54 -2.90 -10.23; Cu 3.79 -0.69 -10.24; Cu -3.83 -0.74 -10.24; Cu -1.36 3.68 -10.34; Cu 1.20 3.74 -10.34; Cu 4.99 -5.78 -8.19; Mo -0.45 5.12 10.09; Mo -4.85 1.85 10.11; S -3.81 6.57 8.56; Cu 1.20 -5.01 -10.24; Cu -3.85 3.64 -10.25; S -0.03 1.49 11.60; Cu 4.99 -2.91 -10.19; Mo -3.59 4.76 10.11; S -1.29 -1.38 11.65; S 1.82 -1.03 11.65; Cu 3.72 -5.02 -10.19; Cu -2.58 5.85 -10.23; Cu -5.07 7.31 -8.22; S -3.14 1.14 11.65; Mo 3.95 -5.42 10.11; S 3.07 1.83 11.65; S 0.59 -3.96 11.70; S -1.88 4.01 11.65; S 1.22 4.35 11.65; S -4.44 -1.79 11.70; S 3.74 -3.60 11.71; Cu -5.05 5.87 -10.23; S -5.07 3.67 11.70; Cu 5.00 -7.19 -10.25; Mo -5.49 7.29 10.11; S -3.81 6.57 11.72"}, "run_times": ["r²SCAN+rVV10 stresses of the perfect crystal, for its lattice, in the DFT code (1 atoms): 5 s on 16 vCPUs (AMD EPYC).", "relaxations with the learned potential PET-MAD, which propose the guest's sites, 3 runs (108 to 186 atoms): 135 to 456 s each on 16 vCPUs (AMD EPYC, Intel Xeon).", "r²SCAN+rVV10 relaxation, 4 runs (108 to 109 atoms): 95 to 1,363 s each on 8 vCPUs (AMD EPYC, Intel Xeon).", "r²SCAN+rVV10 single point, with a search for lower electronic states, in the DFT code, 3 runs (108 to 186 atoms): 372 to 1,392 s each on 16 vCPUs (AMD EPYC, Intel Xeon).", "rev-vdW-DF2 stresses of the perfect crystal, for its lattice, in the DFT code (1 atoms): 6 s on 16 vCPUs (AMD EPYC).", "rev-vdW-DF2 single point, with a search for lower electronic states, in the DFT code, 2 runs (108 atoms): 590 to 792 s each on 8 vCPUs (AMD EPYC, Intel Xeon).", "RPBE+D4 stresses of the perfect crystal, for its lattice, in the DFT code (1 atoms): 6 s on 16 vCPUs (AMD EPYC).", "RPBE+D4 single point, with a search for lower electronic states, in the DFT code, 2 runs (108 atoms): 653 to 1,121 s each on 8 vCPUs (Intel Xeon).", "r²SCAN+rVV10 relaxation, 15 runs (186 to 187 atoms): 189 to 1,487 s each on 16 vCPUs (AMD EPYC, AMD EPYC 9755, Intel Xeon, Intel Xeon 6975P-C, Intel Xeon Platinum 8259CL).", "r²SCAN+rVV10 relaxation, 5 runs (186 to 187 atoms): 13 to 86 s each on one H100.", "r²SCAN+rVV10 single point, with a search for lower electronic states, in the DFT code, 10 runs (186 to 187 atoms): 48 to 100 s each on one H100.", "rev-vdW-DF2 single point, with a search for lower electronic states, in the DFT code, 5 runs (186 to 187 atoms): 33 to 55 s each on one H100.", "RPBE+D4 single point, with a search for lower electronic states, in the DFT code, 5 runs (186 to 187 atoms): 28 to 48 s each on one H100.", "r²SCAN+rVV10 single point, with a search for lower electronic states, in the DFT code (186 atoms): 1,332 s on 32 vCPUs (Intel Xeon)."]}